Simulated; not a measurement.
{"formula": "Sr2Sn2Bi", "space_group": "Cmmm", "property": "electric field gradients and quadrupole couplings", "method": {"name": "r²SCAN+rVV10", "program": "dft", "known_error": "In our tests on 74 crystals, 83 quadrupole couplings of various elements lay typically 10% from the measured ones, and within 25% four times in five, though small ones can be far off."}, "notes": ["The gradients are for atoms at rest. Vzz is the tensor's principal value of largest size. A coupling is the size of eQVzz/h, for the isotope's tabulated quadrupole moment Q (Stone, IAEA, INDC(NDS)-0833, 2021, and for Bi arXiv:2503.19488). The gradients are calculated with harder PAW data than usual, which can change the gradients at elements other than Bi by about a tenth.", "Spin–orbit coupling is left out, which can move the gradients at and beside Sn and Bi. In our tests it moved some heavy elements' by next to nothing, and Bi's in Bi₂Se₃ by over half."], "caution": "Some of these results are doubtful; see the notes after them.", "structure": {"cell": {"a": 4.526, "b": 15.905, "c": 4.6}, "sites": [["Sr", "4i", 0, 0.122, 0], ["Sn", "4j", 0, 0.3039, 0.5], ["Bi", "2c", 0.5, 0, 0.5]], "relaxed_in": "r²SCAN+rVV10", "starting_structure": "a calculated one from the Alexandria database"}, "values": {"sites": {"Sr": {"Vzz_1e21_V_per_m2": -2.63, "asymmetry": 0.76, "isotope": "87Sr", "quadrupole_coupling_size_MHz": 19.4, "highest_NQR_line_MHz": 3.08}, "Sn": {"Vzz_1e21_V_per_m2": -15.1, "asymmetry": 0.21}, "Bi": {"Vzz_1e21_V_per_m2": 106, "asymmetry": 0.14, "Vzz_axis": "along b (towards a neighbouring Sn)", "isotope": "209Bi", "quadrupole_coupling_size_MHz": 1078, "highest_NQR_line_MHz": 179}}}, "ground_state": {"method": "r²SCAN+rVV10", "program": "dft", "energy_above_hull_meV_per_atom": 63, "magnetic_order": "none"}, "notes_on_the_results": {"notes": ["By Löwdin's projections, Bi's p orbital along the axis of Vzz holds 0.82 electrons, and the two across it 1.35 each on average. These counts move charge from anions to cations, so they compare only between sites with like neighbours, and to about 0.03 electron. In our tests such counts followed large changes of a gradient, but not always those of about 10%.", "At Sr and Sn, a coarser mesh of k-points may change the gradient by up to a quarter, or by 0.04 × 10²¹ V/m² where it is small.", "The remaining notes are on the crystal's structure and ground state.", "Another structure of this formula, one from Alexandria in space group P4/mbm, lies 5 meV per atom below the crystal."]}, "run_times": {"this_property": ["r²SCAN+rVV10 single point with electric field gradients, 2 runs (5 atoms, 800 eV cutoff): 37 s (1,188 k-points) and 59 s (2,496 k-points) on 16 vCPUs (Intel Xeon).", "r²SCAN+rVV10 single point (5 atoms, 576 k-points): 47 s on 4 vCPUs (Intel Xeon).", "Together these used 29 vCPU-minutes."]}}